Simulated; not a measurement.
{"formula": "Zr6MnCu", "space_group": "I4/mmm", "property": "Bader charges", "method": {"name": "r²SCAN, with Bader's analysis of the density", "program": "our DFT code", "known_error": "In our tests on over 100 crystals, our DFT code's and VASP's mean charges of an element differed by 0.01 e in the median, and by about 0.3 e at most, in perchlorates, where our DFT code's match a calculation with all the electrons."}, "notes": ["Sites are numbered by element in the order of the structure's list, and are given only where an element's atoms differ by 0.05 e or more.", "A Bader charge is not an oxidation state: in a salt it's usually smaller, and in an alloy it also counts how the atoms share the space.", "Our own script averages the atoms' charges, and gives any maximum of the density on a bond between two like atoms of a non-metal or metalloid to those atoms.", "Electrons between the atoms, as in an electride, count as an atom's unless the density has a maximum there.", "The remaining notes are on the crystal's structure and ground state.", "r²SCAN can give a metal moments that are too large, or that the real one lacks, and can choose the wrong order."], "values": {"mean_charges_e": {"Zr": 0.39, "Mn": -1.08, "Cu": -1.28}, "charges_of_unlike_sites_e": {"Zr1": 0.15, "Zr2": 0.51}, "mean_basin_volumes_Å3": {"Zr": 20.6, "Mn": 20.6, "Cu": 19.8}}, "structure": {"cell": {"a": 4.685, "c": 14.938}, "sites": [["Zr", "4e", 0, 0, 0.2474], ["Zr", "8g", 0, 0.5, 0.1089], ["Mn", "2a", 0, 0, 0], ["Cu", "2b", 0, 0, 0.5]], "relaxed_in": "r²SCAN", "starting_structure": "a calculated one from the Alexandria database"}, "ground_state": {"method": "r²SCAN", "program": "our DFT code", "energy_above_hull_meV_per_atom": 89, "magnetic_order": "ferromagnetic"}, "run_times": {"this_property": ["Our DFT code, r²SCAN single point with Bader charges (8 atoms, 576 k-points, spin-polarised): 83 s on 4 vCPUs (Intel Xeon)."]}}